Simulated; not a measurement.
{"step": "Ru(chd)(CO)3* + O* → Ru(cyclo[CH2CHCHCHCHCH])(CO)3* + OH*", "covered_by": "O*, 8 in the cell, or 5.0 a nm²", "abbreviations": {"chd": "1,3-cyclohexadiene, C6H8"}, "face": "Ru(0001)", "about": "Part of a network of reactions for the thermal atomic layer deposition of Ru on itself. The slab was cut from the crystal at rev-vdW-DF2's lattice (a = 2.711, c = 4.276 Å), and is 6.4 Å thick, with its lowest 50% of atoms held. In rev-vdW-DF2's tests of this slab with Cl, CO and an adatom, a finer k-mesh than the energies' moved an energy of adsorption by up to 0.01 eV (0.5%), a wider cell (where the site was the same) by 0.01 eV (0.6%), and more held layers by 0.07 eV (3.3%), where the percentages are of those energies' mean size.", "method": "Plane-wave PAW DFT in our DFT code. rev-vdW-DF2 made the structures and vibrations, from starts that learned potentials proposed, and r²SCAN+rVV10, optB88-vdW and RPBE are single points on those structures. optB88-vdW is close kin to rev-vdW-DF2, so their agreement shows little. RPBE has no dispersion, so it binds large fragments too weakly, to the slab and to each other. A star marks what is adsorbed. Energies are electronic, with no zero-point energy unless they say so. PET-MAD ran with D3 dispersion. The slab is Ru100, with its lowest 50 atoms held, in a cell of 1.59 nm² by 25 Å, with a dipole correction. Its k-mesh is 2×2 shifted for structures and 3×3 shifted for energies, which are extrapolated from a Gaussian smearing of 0.2 eV. Each energy had a search for lower electronic states. rev-vdW-DF2's also tested for a magnet, and the other methods have spin only where it found one. In a bond or a structure the slab's atoms are marked (s) and the layer's (l), and z is from the slab's highest atom under the layer alone. Atoms count as bonded within 1.22 times the sum of their covalent radii plus 0.1 Å, and hollows of different stacking aren't told apart. Wavenumbers are with the slab held still, so by the reduced mass the stretch of a bond to one of its atoms is too low, by up to about half where that atom is much the lighter. The layer is held still too, so the stretch of a heavy atom's bond to one of its light atoms can be several times too low. The layer's copies are spectators, and whatever the equation names is added to them. Every structure has that same count, which stay whole on the slab but are arranged anew, and its energy is taken against the layer alone, as its own search arranged it, which needn't be the lowest way. What is added can squeeze the spectators into the rest of a small cell, which can cost more than on a wide face at this coverage. Only a metal atom that is added, bare or in a complex, may bond to spectators, and not if one of its ligands is their like. Any other bond to one counts as another species, and so as another step. Whether such a layer would form, or last at a process's temperature, isn't tested here. Each reactant and product is at its lowest found, in a cell of its own with the whole layer. But Ru(chd)(CO)3* was sought by landing the free molecule, so a lower form may lie behind a barrier. A path may pass through such a form, and the values still count from the given one.", "the_layer_alone_in_rev-vdW-DF2": {"copies_by_their_bonds": {"O to 3 Ru": 8}}, "search": "The learned potential PET-MAD began 18 scans and 40 guesses with the bonds half made, tried tops in 64 further arrangements of the spectators, and refined the lowest. DFT tried 3 of its lowest paths, and a lower one may exist. Moves between sites, of the spectators too, are taken to be faster than the step.", "known_errors": ["Against 15 barriers of small molecules on Ru, Rh, Ir and NiAl, derived from measurements (three are those of functionals that match molecular beams, one of them RPBE), the mean absolute error was 0.41 eV (46% of the mean size) in rev-vdW-DF2, 0.50 (55%) in r²SCAN+rVV10, 0.35 (39%) in optB88-vdW and 0.16 (18%) in RPBE. On average rev-vdW-DF2 put the 7 from the gas 0.56 eV (77%) too low, the 5 splittings on the surface 0.29 eV (31%) too low and the 3 recombinations 0.28 eV (22%) too high. In rev-vdW-DF2, 29 differences between them of over 0.2 eV (0.87 on average) were 58% off, and 86% had the right sign. So rev-vdW-DF2 missed our pass mark (0.2 eV and 25%, with differences under 50% off and 85% right in sign). RPBE met it. Trends between faces are barely tested. No measured case had a halogen, a precursor or a large ligand, or was on Mo or a silicide.", "In all 26 whole reactions that were checked against tabulated enthalpies (of metal halides, carbonyls and RuO₄), all four methods put the way from the gaseous precursor to the film too far uphill, by a mean 1.6 to 1.9 eV a molecule (47% to 57% of the mean size). Their spread doesn't show this error, and how it's shared among the steps is unknown.", "That check is of clean faces. Among spectators only two values were checked, water's binding among O on Ru and CO's barrier to burning among O on Rh (with 0.44 of a layer, against the measured 0.5), and the mean absolute error was 0.18 eV (20% of the mean size) in rev-vdW-DF2, 0.33 (37%) in r²SCAN+rVV10, 0.18 (21%) in optB88-vdW and 0.27 (30%) in RPBE. These are too few for a pass.", "A lower arrangement may exist. A fragment that is no step's reactant has seldom had such a start.", "Of 161 random states and tops on covered faces, a search twice as long from another seed found one lower by over 0.1 eV for 29 (18%), by 1.12 eV at most, and only a higher one for 25. It found one for 1 of the 2 that had none.", "In 14 random cases with no spin in the narrower cells, VASP's r²SCAN+rVV10 gave the saddles' heights over their two ends within 0.008 eV of this program's on average (1.0% of their mean size), and 0.04 eV at worst."], "outcome": "The top is a saddle that was converged on DFT's forces, with a negative curvature along its mode. DFT relaxations from its two sides gave the structures before and after it. Those could stop at 0.05 eV/Å, so either may be a shelf and no true minimum.", "top_above_the_reactants_eV": {"covered": {"rev-vdW-DF2": 1.42, "r²SCAN+rVV10": 1.68, "optB88-vdW": 1.29, "RPBE": 1.34, "range": "0.39 eV, 27% of their mean size (0.39 eV without RPBE)"}, "clean": {"rev-vdW-DF2": 1.74, "r²SCAN+rVV10": 1.84, "optB88-vdW": 1.75, "RPBE": 1.95}}, "rise_of_the_top_from_the_clean_face_eV": {"rev-vdW-DF2": 0.97, "r²SCAN+rVV10": 1.19, "optB88-vdW": 0.85, "RPBE": 0.9, "range": "0.34 eV, 35% of their mean size (0.34 eV without RPBE)", "signs": "agree"}, "rates": {"about": "By transition-state theory, at kT/h over the highest in free energy of the top and the two sides, with no tunnelling, diffusion or count of equivalent paths. Where two fragments meet, a constant is per site, and is to be multiplied by both coverages. The adsorbate's atoms vibrate harmonically on a rigid slab, with imaginary modes and those under 50 cm⁻¹ raised to that, which understates the entropy of what is loosely bound. They leave out the layer's own vibrations and the entropy of its arrangements. The products apart have no energy here, so no rise to them is counted.", "°C": [200, 300, 400], "forward": {"rev-vdW-DF2_zero_point_change_to_the_top_eV": -0.2, "rev-vdW-DF2_prefactor_over_the_top_at_300_°C_per_s": "6.9e+13", "log10_rate_constant_per_s": {"rev-vdW-DF2": [0.7, 3.1, 4.8], "r²SCAN+rVV10": [-2.1, 0.8, 2.9], "optB88-vdW": [2.1, 4.3, 5.8], "RPBE": [1.6, 3.8, 5.4], "range": [4.2, 3.5, 2.9], "range_without_RPBE": [4.2, 3.5, 2.9]}}}, "in_rev-vdW-DF2": {"apart": {"Ru(chd)(CO)3*": "Ru to 3 Ru; C to 3 Ru (×3); O to 1 Ru (×3)", "O*": "O to 3 Ru"}, "along_the_path": {"before": {"eV_against_the_top_on_the_structures_mesh": -0.92, "parting_C11–H12_Å": 1.1, "forming_H12–O22_Å": 2.39, "bonded": "Ru to 3 Ru; C to 1 Ru (×2); O to 1 Ru (×2); C to 2 Ru; O to 3 Ru"}, "top": {"eV_against_the_top_on_the_structures_mesh": 0.0, "parting_C11–H12_Å": 1.39, "forming_H12–O22_Å": 1.22, "bonded": "Ru to 3 Ru; C to 1 Ru (×2); O to 1 Ru (×2); C to 2 Ru; O to 3 Ru"}, "after": {"eV_against_the_top_on_the_structures_mesh": -0.39, "parting_C11–H12_Å": 2.17, "forming_H12–O22_Å": 0.98, "bonded": "Ru to 3 Ru; C to 1 Ru (×2); O to 1 Ru (×2); C to 2 Ru; O to 3 Ru"}}, "at_the_top": {"bonds_to_the_slab_Å": {"Ru1–Ru(s)": [2.66, 2.73, 2.87], "C16–Ru(s)": [1.98], "O17–Ru(s)": [2.36], "C18–Ru(s)": [2.1], "C20–Ru(s)": [2.01, 2.32], "O21–Ru(s)": [2.28], "O22–Ru(s)": [2.09, 2.11, 2.17]}, "own_bonds_Å": {"Ru1–C2": 2.22, "Ru1–C4": 2.17, "C2–C4": 1.43, "Ru1–C6": 2.26, "C4–C6": 1.42, "C6–C8": 1.52, "C8–C11": 1.51, "C11–H12": 1.39, "C2–C14": 1.43, "C11–C14": 1.42, "Ru1–C16": 2.1, "C16–O17": 1.22, "Ru1–C18": 2.06, "C18–O19": 1.18, "Ru1–C20": 2.1, "C20–O21": 1.22, "H12–O22": 1.22}, "bader_charge_e": -1.27, "bader_charges_e": {"Ru1": 0.58, "C2": -0.1, "C4": -0.08, "C6": -0.08, "C8": 0.05, "C11": -0.13, "C14": -0.06, "C16": 0.6, "O17": -1.1, "C18": 0.78, "O19": -1.08, "C20": 0.53, "O21": -1.08, "O22": -0.95}, "work_function_eV": {"the_layer_alone": 5.69, "with_it": 4.9}, "wavenumbers_cm-1": "1428i 59 71 77 95 111 124 144 149 154 192 216 244 258 264 283 289 313 326 337 339 371 382 388 400 434 435 476 521 543 561 588 627 761 843 854 863 924 933 954 967 991 994 1069 1106 1135 1144 1180 1224 1281 1310 1374 1414 1424 1430 1485 1539 1565 1807 2887 2981 2985 3052 3071 3090 3108", "to_the_nearest_spectators_Å": ["H15–O(l) 2.75", "O19–O(l) 2.86", "O21–O(l) 3.09"], "structure_Å": "Ru1 0.00 0.00 2.19; C2 0.14 1.50 3.83; H3 -0.57 2.33 3.80; C4 -0.27 0.22 4.33; H5 -1.28 0.04 4.70; C6 0.71 -0.80 4.18; H7 0.41 -1.83 4.39; C8 2.18 -0.48 4.39; H9 2.37 -0.46 5.49; H10 2.80 -1.30 4.01; C11 2.57 0.85 3.78; H12 3.14 0.69 2.52; H13 3.50 1.32 4.13; C14 1.50 1.74 3.49; H15 1.75 2.72 3.07; C16 1.23 -1.62 1.68; O17 1.85 -2.57 2.13; C18 -1.59 -1.30 2.12; O19 -2.15 -1.93 2.94; C20 -1.54 1.30 1.60; O21 -2.60 1.65 2.11; O22 3.60 0.69 1.39; Ru(s) -1.69 -0.91 0.06; Ru(s) 0.99 -0.85 -0.12; Ru(s) -0.37 1.55 -0.02; Ru(s) 2.34 -3.16 -0.10; Ru(s) -3.11 1.49 -0.10; Ru(s) 3.68 -0.77 -0.13; Ru(s) 2.36 1.46 -0.12; Ru(s) 4.96 1.48 -0.11; O(l) 2.22 4.66 1.18; O(l) -4.38 -2.46 1.24; O(l) -3.13 4.52 1.12"}}, "notes": ["Some of the clean face's values are from a cell of another width."], "run_times": ["a search for a fragment's layers with the learned potential PET-MAD (137 atoms): 3,325 s on 16 vCPUs (AMD EPYC).", "anneals by molecular dynamics, and relaxations with a learned potential, and not DFT (108 atoms): 91 s on one shared H100.", "relaxations with a learned potential, and not DFT (108 atoms): 1 s on one shared H100.", "rev-vdW-DF2 relaxation of a slab in our DFT code, 4 runs (108 atoms): 76 to 169 s each on 16 vCPUs (AMD EPYC).", "rev-vdW-DF2 single point on a slab in our DFT code, with a search for lower electronic states, 4 runs (108 to 130 atoms): 48 to 1,250 s each on 16 vCPUs (AMD EPYC).", "a search for a fragment's poses with the learned potential PET-MAD (121 atoms): 662 s on 16 vCPUs (AMD EPYC).", "a search for a step's saddles with the learned potential PET-MAD, 2 runs (122 to 130 atoms): 1,801 to 1,944 s each on 16 vCPUs (AMD EPYC).", "a search for a fragment's poses among spectators with the learned potential PET-MAD (129 atoms): 1,165 s on 16 vCPUs (AMD EPYC).", "rev-vdW-DF2 search for a saddle and its ends in our DFT code, with the learned potential PET-MAD choosing the steps (130 atoms): 2,257 s on 16 vCPUs (AMD EPYC).", "r²SCAN+rVV10 single point on a slab in our DFT code, with a search for lower electronic states, 2 runs (108 to 130 atoms): 403 to 488 s each on 16 vCPUs (AMD EPYC).", "optB88-vdW single point on a slab in our DFT code, with a search for lower electronic states, 2 runs (108 to 130 atoms): 111 to 174 s each on 16 vCPUs (AMD EPYC).", "RPBE single point on a slab in our DFT code, with a search for lower electronic states, 2 runs (108 to 130 atoms): 74 to 137 s each on 16 vCPUs (AMD EPYC).", "rev-vdW-DF2 force constants of an adsorbate by finite differences in our DFT code, 4 runs (130 atoms): 1,322 to 1,609 s each on 16 vCPUs (AMD EPYC)."]}